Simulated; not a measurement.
{"formula": "Zn4In", "space_group": "Cmcm", "property": "orbital make-up of the electronic states", "method": {"name": "r²SCAN, with Löwdin's projections of the states", "program": "our DFT code", "known_error": "In our tests on 61 crystals, our DFT code and VASP agreed within 0.05 eV on a centre and 1 point on a share nine times in ten, but another choice of orbitals often changes a share by 10 to 60% of itself, and typically moves a centre by 0.1 eV, or by 0.3 for an early metal's d and 0.7 for a metal's p."}, "notes": ["Our DFT code projects the states on free atoms' orbitals, made orthogonal by Löwdin's method, and our own script averages over energy, so counts and shares are approximate.", "A shell's centre is the mean energy of the middle 80% of its filled states, over all its element's atoms, and its marks are the means around their 10% and 90% points. Its count includes its share of the bonds, so a formally empty shell has one too.", "In our tests against measurement (in arXiv:1505.05245 and arXiv:2007.11150), r²SCAN put the d states of Zn and Cd 1.6 to 3.2 eV too high.", "Energies are from the Fermi level, and states are counted down to −17 eV. A shell may have gaps between its marks, so its centre is a mean and needn't be a level. Weight in a distant band can pull a mark far out, and the centre too.", "Densities of states are of both spins, and are converged to about 5%, except beside narrow peaks and in dips. Those at the Fermi level are averaged over about 0.1 eV, so beside a steep edge they take in its tail.", "These states are calculated without spin–orbit coupling, which would split In 5p."], "caution": "Some of these results are doubtful; see the notes after them.", "structure": {"cell": {"a": 3.013, "b": 14.196, "c": 7.868}, "sites": [["Zn", "4a", 0, 0, 0], ["Zn", "4c", 0, 0.4282, 0.25], ["Zn", "8f", 0, 0.1866, 0.5716], ["In", "4c", 0, 0.63, 0.25]], "relaxed_in": "r²SCAN", "starting_structure": "a calculated one from the Alexandria database"}, "values": {"filled_shells": {"Zn 3d": {"electrons_per_atom": 10.0, "centre_eV": -7.83, "lower_mark_eV": -8.4, "upper_mark_eV": -7.3}, "In 5s": {"electrons_per_atom": 1.5, "centre_eV": -5.63, "lower_mark_eV": -9.4, "upper_mark_eV": -1.4}, "In 5p": {"electrons_per_atom": 2.9, "centre_eV": -3.98, "lower_mark_eV": -8.3, "upper_mark_eV": -0.8}}, "states_at_the_fermi_level_per_eV_per_atom": 0.32, "mean_states_per_eV_per_atom_in_ranges_from_the_fermi_level": {"−1.5 to 0 eV": 0.3, "−0.3 to 0 eV": 0.29, "0 to 0.3 eV": 0.31, "0 to 1.5 eV": 0.3}, "shares_at_the_fermi_level_percent": {"In 5p": 22, "In 5s": 7, "Zn 3d": 2, "the rest": 69}, "states_at_the_fermi_level_per_eV_per_atom_of_its_element": {"Zn 3d": 0.008, "In 5s": 0.11, "In 5p": 0.36}}, "ground_state": {"method": "r²SCAN", "program": "our DFT code", "energy_above_hull_meV_per_atom": 69, "magnetic_order": "none"}, "notes_on_the_results": {"notes": ["Within 1.5 eV of the Fermi level the density of states, per eV and atom and averaged over about 0.1 eV, is highest (0.35) at −1.45 eV. Within 1.5 eV of the Fermi level it is lowest (0.27) at the upper end of that range.", "The rest of the states lies in shells that aren't named, such as most elements' outer s, or in no orbital, as between the atoms. At the Fermi level it is so large that the named shells are a poor description. Most metals' empty p shells aren't projected on, so their neighbours' counts and shares take in part of that weight."]}, "run_times": {"this_property": ["Our DFT code, r²SCAN single point with density of states (10 atoms, 720 k-points, 4,356-point k-mesh for the density of states): 50 s on 16 vCPUs (AMD EPYC)."]}}